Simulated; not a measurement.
{"formula": "Tl4Er3ScS8", "space_group": "R-3m", "property": "orbital make-up of the electronic states", "method": {"name": "r²SCAN+rVV10, with Löwdin's projections of the states", "program": "our DFT code", "known_error": "In our tests on 61 crystals, our DFT code and VASP agreed within 0.05 eV on a centre and 1 point on a share nine times in ten, but another choice of orbitals often changes a share by 10 to 60% of itself, and typically moves a centre by 0.1 eV, or by 0.3 for an early metal's d and 0.7 for a metal's p."}, "notes": ["Our DFT code projects the states on free atoms' orbitals, made orthogonal by Löwdin's method, and our own script averages over energy, so counts and shares are approximate.", "A shell's centre is the mean energy of the middle 80% of its filled states, over all its element's atoms, and its marks are the means around their 10% and 90% points. Its count includes its share of the bonds, so a formally empty shell has one too.", "Energies are from the valence-band top, and states are counted down to −17 eV. A shell may have gaps between its marks, so its centre is a mean and needn't be a level. Weight in a distant band can pull a mark far out, and the centre too.", "The shares of the highest filled and the lowest empty state are means over any states that are degenerate with them. Those within 0.3 eV can differ, since a flatter band nearby can outweigh that state.", "The rest of the states lies in shells that aren't named, such as most elements' outer s, or in no orbital, as between the atoms. Most metals' empty p shells aren't projected on, so their neighbours' counts and shares take in part of that weight.", "The d shells of Er and Sc are wide enough to take in part of the neighbours' states, so their weight in the filled states can be too high.", "These states are calculated without spin–orbit coupling, which would split Tl 6p.", "The remaining notes are on the crystal's structure and ground state.", "Er is calculated as trivalent, with its 4f electrons held in the core, so their moment and levels are left out. Its PAW file is pslibrary's, regenerated with an added f projector that was set by agreement with VASP.", "The gap in r²SCAN+rVV10 is typically 20 to 30% too narrow, by our tests.", "With spin–orbit coupling a gap in r²SCAN+rVV10 is usually too narrow, so it needn't be nearer the real one than the gap without.", "The ground state's values with spin–orbit coupling are our DFT code's without it, plus the changes that VASP finds in r²SCAN, since our DFT code can't add it with our PAW files that hold 4f electrons in the core."], "caution": "The crystal's structure or ground state is in some doubt; see the notes after the results.", "structure": {"cell": {"a": 7.804, "c": 22.37}, "sites": [["Tl", "3a", 0, 0, 0], ["Tl", "9e", 0.5, 0, 0], ["Er", "9d", 0.5, 0, 0.5], ["Sc", "3b", 0, 0, 0.5], ["S", "6c", 0, 0, 0.2331], ["S", "18h", 0.1621, 0.8379, 0.565]], "relaxed_in": "r²SCAN+rVV10", "starting_structure": "a calculated one from the Alexandria database"}, "values": {"filled_shells": {"Tl 6s": {"electrons_per_atom": 1.9, "centre_eV": -4.74, "lower_mark_eV": -6.5, "upper_mark_eV": -1.5}, "Tl 6p": {"electrons_per_atom": 0.9, "centre_eV": null, "lower_mark_eV": null, "upper_mark_eV": -2.3}, "Er 5d": {"electrons_per_atom": 1.8, "centre_eV": null, "lower_mark_eV": null, "upper_mark_eV": -1.9}, "Sc 3d": {"electrons_per_atom": 1.6, "centre_eV": null, "lower_mark_eV": null, "upper_mark_eV": -1.8}, "S 3p": {"electrons_per_atom": 4.7, "centre_eV": -2.75, "lower_mark_eV": -4.5, "upper_mark_eV": -1.5}}, "shares_within_0.3_eV_of_the_valence_band_top_percent": {"S 3p": 77, "Tl 6s": 19, "Er 5d": 1, "Tl 6p": 1, "the rest": 2}, "shares_within_0.3_eV_of_the_conduction_band_bottom_percent": {"Tl 6p": 54, "S 3p": 13, "Sc 3d": 12, "Er 5d": 8, "Tl 6s": 1, "the rest": 12}, "shares_of_the_highest_filled_state_percent": {"S 3p": 79, "Tl 6s": 20, "the rest": 2}, "shares_of_the_lowest_empty_state_percent": {"Tl 6p": 69, "S 3p": 18, "the rest": 13}}, "ground_state": {"method": "r²SCAN+rVV10", "program": "our DFT code", "energy_above_hull_meV_per_atom": 6, "magnetic_order_without_4f_moments": "none"}, "notes_on_the_results": {"notes": ["Part of Tl 6p lies far down, among the s bands, which pull its lower mark down to −12.7 eV, and can pull its centre too, which comes out at −5.40 eV, so neither is given as a value.", "Part of Er 5d lies far down, among the s bands, which pull its lower mark down to −12.6 eV, and can pull its centre too, which comes out at −4.29 eV, so neither is given as a value.", "Part of Sc 3d lies far down, among the s bands, which pull its lower mark down to −9.4 eV, and can pull its centre too, which comes out at −3.13 eV, so neither is given as a value.", "The remaining notes are on the crystal's structure and ground state.", "The ground state's band edges weren't searched for again with spin–orbit coupling, so its gap with that may be too wide."]}, "run_times": {"this_property": ["Our DFT code, r²SCAN+rVV10 single point with density of states (16 atoms, 4×4×4 k-mesh, 9×9×9 k-mesh for the density of states): 17 s on 16 vCPUs (AMD EPYC)."]}}